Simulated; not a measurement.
{"formula": "CsTi3Bi5", "space_group": "P6/mmm", "property": "relaxed structure and ground state", "method": {"name": "AM05", "program": "VASP 6.6.1", "in_general": "The crystal is relaxed with density functional theory in VASP, a plane-wave PAW code, using AM05, a GGA functional, with spin. DFT starts from a learned potential's guess (PET-MAD or PET-OMat) where that lies near the starting structure, and from the starting structure too where the guess goes far. A few collinear magnetic orders are tried wherever a moment survives, and the relaxation keeps the starting symmetry unless such an order lowers it. All this is at 0 K, for perfectly ordered crystals, without zero-point energy, spin–orbit coupling, a Hubbard U or long-range dispersion forces. VASP gives the energies, forces and stresses, and our own optimiser moves the atoms and the cell, with the stress corrected for the finite cutoff."}, "structure": {"cell": {"a": 5.731, "c": 9.825}, "sites": [["Cs", "1a", 0, 0, 0], ["Ti", "3g", 0.5, 0, 0.5], ["Bi", "1b", 0, 0, 0.5], ["Bi", "4h", "1/3", "2/3", 0.2528]], "relaxed_in": "AM05", "starting_structure": "a calculated one from the Open Quantum Materials Database", "before_relaxation": {"space_group": "P6/mmm", "cell": {"a": 5.799, "c": 9.372}, "sites": [["Cs", "1a", 0, 0, 0], ["Ti", "3g", 0.5, 0, 0.5], ["Bi", "1b", 0, 0, 0.5], ["Bi", "4h", "1/3", "2/3", 0.2387]]}}, "values": {"volume_Å3_per_atom": 31.05, "density_g_per_cm3": 7.85, "formation_energy_eV_per_atom": -0.336, "band_gap_eV": 0.0, "magnetic_order": "none"}, "notes_on_the_results": {"notes": ["Relaxed CsTi₃Bi₅: space group P6/mmm, 9 atoms in the primitive cell, 31.05 Å³ per atom, 7.85 g/cm³", "Neighbours: Cs has 12 Bi at 4.14 Å [2 more Bi at 4.91 Å]. Ti has 4 Ti at 2.87 Å and 6 Bi (2 at 2.87 and 4 at 2.94 Å). Bi1 has 6 Ti at 2.87 Å. Bi2 has 3 Ti at 2.94 Å, 3 Bi at 3.31 Å and 3 Cs at 4.14 Å [3 more Bi at 4.10 Å].", "Formation energy: −0.336 eV per atom, from bcc Cs (space group Im-3m), ω-Ti (space group P6/mmm; AM05 puts this form 16 meV per atom lower than hcp Ti) and rhombohedral Bi (space group R-3m).", "Magnetism: no moments. No lower state came from starting with parallel spins.", "Band gap (AM05): none, so it is a metal. The density of states at the Fermi level, averaged over about 0.1 eV, is 0.64 per eV per atom."]}, "run_times": {"this_calculation": ["The learned potential PET-MAD, first guess at the structure, which DFT may not use (9 atoms): 19 s on 4 vCPUs (AMD EPYC).", "VASP, AM05 single point, 4 runs (9 atoms): from 46 s (144 k-points, light settings) to 2.9 min (144 k-points, spin-polarised, light settings) on 16 vCPUs, summing to 7.5 min.", "The learned potential PET-OMat, finite-difference Hessian to precondition DFT's relaxation, 2 runs (9 atoms): 7 to 10 s each on 4 vCPUs (Intel Xeon).", "VASP, AM05 relaxation, 2 runs (9 atoms): 3.8 min (75 k-points, 4 steps) and 6.2 min (196 k-points, 3 steps) on 16 vCPUs.", "VASP, AM05 single point with band energies (9 atoms, 196 k-points, bands at 60 k-points): 4.8 min on 16 vCPUs (AMD EPYC).", "Together these used 6.0 vCPU-hours."]}}